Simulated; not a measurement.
{"step": "CH2CHC(O)CHCCHC* → CH2CHCO* + CHCCHC*", "face": "Rh(111)", "about": "Part of a network of reactions for the thermal atomic layer deposition of Rh on itself. The slab was cut from the crystal at rev-vdW-DF2's lattice (a = 3.811 Å), and is 6.6 Å thick, with its lowest 50% of atoms held. In rev-vdW-DF2's tests of this slab with Cl, CO and an adatom, a finer k-mesh than the energies' moved an energy of adsorption by up to 0.01 eV (0.6%), a wider cell (where the site was the same) by 0.04 eV (2.1%), and more held layers by 0.06 eV (3.0%), where the percentages are of those energies' mean size. The clean slab has no moment in rev-vdW-DF2, but r²SCAN+rVV10 has a magnetic state that is 3 meV an atom lower, which isn't used.", "method": "Plane-wave PAW DFT in our DFT code. rev-vdW-DF2 made the structures and vibrations, from starts that learned potentials proposed, and r²SCAN+rVV10, optB88-vdW and RPBE are single points on those structures. optB88-vdW is close kin to rev-vdW-DF2, so their agreement shows little, and RPBE has no dispersion, so it binds large fragments too weakly. A star marks what is adsorbed. Each fragment is alone in its cell on a clean face, where a film that grows is crowded and rough. Energies are electronic, with no zero-point energy unless they say so. The slab is Rh64, with its lowest 32 atoms held, in a cell of 1.01 nm² by 22.5 Å, with a dipole correction. Its k-mesh is 2×2 shifted for structures and 3×3 shifted for energies, which are extrapolated from a Gaussian smearing of 0.2 eV. Each energy had a search for lower electronic states. rev-vdW-DF2's also tested for a magnet, and the other methods have spin only where it found one. Wavenumbers are with the slab held still, so by the reduced mass the stretch of a bond to one of its atoms is too low, by up to about half where that atom is much the lighter. Reactants and products are each at their lowest found, and apart, from runs that aren't among those timed here. Atoms count as bonded within 1.22 times the sum of their covalent radii plus 0.1 Å, and hollows of different stacking aren't told apart.", "search": "The learned potential PET-MAD began 18 scans and 40 guesses with the bonds half made, and refined the lowest, which it also tried at 24 other places. Another learned potential climbed from 32 copies of the lowest tops. DFT tried 1 of the lowest paths, and a lower one may exist. Moves between sites and conformers are taken to be faster than the step. One calculator jumped between all these structures, which is the likely cause of any warning on its trajectory's energy.", "known_errors": ["Against 15 barriers of small molecules on Ru, Rh, Ir and NiAl, derived from measurements (three are those of functionals that match molecular beams, one of them RPBE), the mean absolute error was 0.41 eV (46% of the mean size) in rev-vdW-DF2, 0.50 (55%) in r²SCAN+rVV10, 0.35 (39%) in optB88-vdW and 0.16 (18%) in RPBE. On average rev-vdW-DF2 put the 7 from the gas 0.56 eV (77%) too low, the 5 splittings on the surface 0.29 eV (31%) too low and the 3 recombinations 0.28 eV (22%) too high. In rev-vdW-DF2, 29 differences between them of over 0.2 eV (0.87 on average) were 58% off, and 86% had the right sign. So rev-vdW-DF2 missed our pass mark (0.2 eV and 25%, with differences under 50% off and 85% right in sign). RPBE met it. Trends between faces are barely tested. No measured case had a halogen, a precursor or a large ligand, or was on Mo or a silicide.", "A random 162 steps were searched again on PET-MAD alone, about three times as hard and from another seed. In rev-vdW-DF2 its top was over 0.1 eV lower (about 14% of a typical barrier) in 24, and that much higher in 11. Only 10 of the lower ones were converged saddles that lead to the products, and those were at most 0.5 eV lower.", "As a test of the program alone, VASP made r²SCAN+rVV10 single points on the same structures for 1099 steps of smaller fragments without spin. Its barriers differed from our DFT code's by a mean 0.004 eV (0.6% of their mean size), and by at most 0.03."], "outcome": "The top is a saddle that was converged on DFT's forces, with a negative curvature along its mode. DFT relaxations from its two sides gave the structures before and after it. Those could stop at 0.05 eV/Å, so either may be a shelf and no true minimum.", "top_above_the_reactants_eV": {"rev-vdW-DF2": 1.06, "r²SCAN+rVV10": 1.17, "optB88-vdW": 1.11, "RPBE": 1.1, "range": "0.11 eV, 10% of their mean size (0.11 eV without RPBE)"}, "reaction_energy_eV": {"rev-vdW-DF2": 0.24, "r²SCAN+rVV10": 0.26, "optB88-vdW": 0.29, "RPBE": 0.11, "range": "0.18 eV, 80% of their mean size (0.05 eV without RPBE)", "signs": "agree"}, "rates": {"about": "By transition-state theory, at kT/h over the highest in free energy of the top and the two sides, with no tunnelling, diffusion or count of equivalent paths. Where two fragments meet, a constant is per site, and is to be multiplied by both coverages. The adsorbate's atoms vibrate harmonically on a rigid slab, with imaginary modes and those under 50 cm⁻¹ raised to that, which understates the entropy of what is loosely bound.", "°C": [200, 300, 400], "forward": {"rev-vdW-DF2_zero_point_change_to_the_top_eV": -0.12, "rev-vdW-DF2_prefactor_over_the_top_at_300_°C_per_s": "1.1e+13", "log10_rate_constant_per_s": {"rev-vdW-DF2": [2.9, 4.7, 6.0], "r²SCAN+rVV10": [1.7, 3.8, 5.2], "optB88-vdW": [2.4, 4.3, 5.7], "RPBE": [2.5, 4.4, 5.8], "range": [1.2, 0.9, 0.8], "range_without_RPBE": [1.2, 0.9, 0.8]}}, "backward": {"rev-vdW-DF2_zero_point_change_to_the_top_eV": 0.0, "rev-vdW-DF2_prefactor_over_the_top_at_300_°C_per_s": "3.9e+12", "log10_rate_constant_per_s": {"rev-vdW-DF2": [3.9, 5.4, 6.5], "r²SCAN+rVV10": [2.9, 4.6, 5.8], "optB88-vdW": [3.9, 5.4, 6.5], "RPBE": [2.1, 4.0, 5.2], "range": [1.8, 1.4, 1.3], "range_without_RPBE": [1.0, 0.8, 0.7]}}}, "in_rev-vdW-DF2": {"apart": {"CH2CHC(O)CHCCHC*": "C to 3 Rh; C to 1 Rh (×5); C to 2 Rh; O to 1 Rh", "CH2CHCO*": "C to 1 Rh (×2); C to 3 Rh; O to 1 Rh", "CHCCHC*": "C to 3 Rh; C to 1 Rh; C to 2 Rh (×2)"}, "along_the_path": {"before": {"eV_against_the_top_on_the_structures_mesh": -0.93, "parting_C5–C7_Å": 1.47, "bonded": "C to 3 Rh; C to 1 Rh (×5); C to 2 Rh; O to 1 Rh"}, "top": {"eV_against_the_top_on_the_structures_mesh": 0.0, "parting_C5–C7_Å": 1.97, "bonded": "C to 3 Rh; C to 1 Rh (×3); C to 2 Rh (×3); O to 1 Rh"}, "after": {"eV_against_the_top_on_the_structures_mesh": -0.72, "parting_C5–C7_Å": 2.81, "bonded": "C to 3 Rh (×2); C to 1 Rh (×3); C to 2 Rh (×2); O to 1 Rh"}}, "at_the_top": {"bonds_to_the_slab_Å": {"C1–Rh(s)": [1.95, 1.96, 2.09], "C2–Rh(s)": [2.21], "C4–Rh(s)": [2.06, 2.17], "C5–Rh(s)": [2.02, 2.52], "C7–Rh(s)": [2.12, 2.5], "O8–Rh(s)": [2.12], "C9–Rh(s)": [2.24], "C11–Rh(s)": [2.12]}, "own_bonds_Å": {"C1–C2": 1.44, "C2–C4": 1.42, "C4–C5": 1.4, "C7–O8": 1.28, "C7–C9": 1.44, "C9–C11": 1.47}, "bader_charge_e": -0.94, "bader_charges_e": {"C1": -0.33, "C2": -0.01, "C4": -0.2, "C5": -0.15, "C7": 0.65, "O8": -1.04, "C9": -0.07, "C11": -0.09}, "work_function_eV": {"clean": 5.43, "with_it": 4.68}, "d_band_centre_of_the_bonded_atoms_when_clean_eV": -1.77, "largest_move_of_a_slab_atom_Å": 0.16, "wavenumbers_cm-1": "551i 140 146 193 264 290 303 348 373 416 435 442 473 481 501 527 557 623 643 712 773 816 913 950 957 1042 1082 1097 1118 1239 1266 1388 1406 1420 2958 2997 3035 3040 3048", "structure_Å": "C1 0.00 0.00 1.24; C2 -0.82 -0.76 2.14; H3 -1.40 -0.33 2.96; C4 -1.04 -2.09 1.68; C5 -1.96 -3.13 1.88; H6 -1.90 -3.89 2.67; C7 -3.85 -2.59 1.84; O8 -3.99 -1.34 2.07; C9 -4.83 -3.60 2.17; H10 -5.69 -3.27 2.76; C11 -4.47 -5.03 2.15; H12 -5.23 -5.67 2.60; H13 -3.47 -5.28 2.54; Rh(s) -1.54 -0.75 0.05; Rh(s) 1.30 -0.81 0.04; Rh(s) -0.14 1.59 0.11; Rh(s) -0.12 -3.12 0.16; Rh(s) -2.85 -3.18 0.07; Rh(s) -5.54 -3.16 0.09; Rh(s) -4.22 -0.75 0.05; Rh(s) -4.22 -5.48 0.10"}}, "run_times": ["a search for a fragment's poses with the learned potential PET-MAD (77 atoms): 556 s on 16 vCPUs (AMD EPYC).", "a search for a step's saddles with the learned potential PET-MAD (77 atoms): 692 s on 16 vCPUs (AMD EPYC).", "rev-vdW-DF2 search for a saddle and its ends in our DFT code, with the learned potential PET-MAD choosing the steps (77 atoms): 893 s on 16 vCPUs (Intel Xeon).", "rev-vdW-DF2 relaxation of a slab in our DFT code (64 atoms): 27 s on 16 vCPUs (AMD EPYC).", "rev-vdW-DF2 single point on a slab in our DFT code, with a search for lower electronic states, 3 runs (64 to 77 atoms): 21 to 273 s each on 16 vCPUs (AMD EPYC).", "r²SCAN+rVV10 single point on a slab in our DFT code, with a search for lower electronic states, 2 runs (64 to 77 atoms): 103 to 496 s each on 16 vCPUs (AMD EPYC, Intel Xeon).", "optB88-vdW single point on a slab in our DFT code, with a search for lower electronic states, 2 runs (64 to 77 atoms): 43 to 289 s each on 16 vCPUs (AMD EPYC, Intel Xeon).", "RPBE single point on a slab in our DFT code, with a search for lower electronic states, 2 runs (64 to 77 atoms): 26 to 48 s each on 16 vCPUs (AMD EPYC).", "searches for saddles and their ends with a learned potential, and not DFT (77 atoms): 13 s on one shared H100.", "rev-vdW-DF2 force constants of an adsorbate by finite differences in our DFT code, 3 runs (77 atoms): 398 to 835 s each on 16 vCPUs (AMD EPYC, Intel Xeon)."]}